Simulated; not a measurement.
{"formula": "Mn12O5F19", "space_group": "P1", "property": "orbital make-up of the electronic states", "method": {"name": "r²SCAN+U (U = 1.7 eV on Mn), with Löwdin's projections of the states", "program": "our DFT code", "known_error": "In our tests on eleven compounds of Cr to Ni, VASP's U, which acts on other orbitals than our DFT code's, gave the d states 1 to 9 points more of the valence edge, in one made the lowest empty state another band's, and moved the d states' centre up by up to 0.4 eV and the anion's p down by up to 0.6 in the five where those were compared, while another choice of orbitals often changes a share by 10 to 60% of itself."}, "notes": ["Our DFT code projects the states on free atoms' orbitals, made orthogonal by Löwdin's method, and our own script averages over energy, so counts and shares are approximate.", "A shell's centre is the mean energy of the middle 80% of its filled states, over all its element's atoms, and its marks are the means around their 10% and 90% points. Its count includes its share of the bonds, so a formally empty shell has one too.", "What a shell has below the lowest energy that is counted, as in the 2s bands of N, O and F, is left out, so its count can be short.", "Energies are from the Fermi level, and states are counted down to −12 eV. A shell may have gaps between its marks, so its centre is a mean and needn't be a level. Weight in a distant band can pull a mark far out, and the centre too.", "The U lowers the filled states of the shell that it acts on and raises the empty ones, so these figures depend on its size.", "Densities of states are of both spins, and are converged to about 5%, except beside narrow peaks and in dips. Those at the Fermi level are averaged over about 0.1 eV, so beside a steep edge they take in its tail.", "The rest of the states lies in shells that aren't named, such as most elements' outer s, or in no orbital, as between the atoms. Most metals' empty p shells aren't projected on, so their neighbours' counts and shares take in part of that weight.", "The remaining notes are on the crystal's structure and ground state.", "r²SCAN+U can choose the wrong magnetic order, or give one to a crystal that really has none."], "caution": "The crystal's structure or ground state is in some doubt; see the notes after the results.", "values": {"filled_shells": {"Mn 3d": {"electrons_per_atom": 5.0, "centre_eV": -3.39, "lower_mark_eV": -6.5, "upper_mark_eV": -1.2}, "O 2p": {"electrons_per_atom": 5.1, "centre_eV": -3.64, "lower_mark_eV": -6.1, "upper_mark_eV": -1.2}, "F 2p": {"electrons_per_atom": 5.7, "centre_eV": -5.51, "lower_mark_eV": -7.0, "upper_mark_eV": -3.5}}, "states_at_the_fermi_level_per_eV_per_atom": 0.13, "mean_states_per_eV_per_atom_in_ranges_from_the_fermi_level": {"−1.5 to 0 eV": 0.28, "−0.3 to 0 eV": 0.15, "0 to 0.3 eV": 0.091, "0 to 1.5 eV": 0.093}, "shares_at_the_fermi_level_percent": {"Mn 3d": 52, "O 2p": 29, "F 2p": 15, "the rest": 4}, "states_at_the_fermi_level_per_eV_per_atom_of_its_element": {"Mn 3d": 0.2, "O 2p": 0.26, "F 2p": 0.036}}, "structure": {"cell": {"a": 4.855, "b": 5.759, "c": 15.579, "alpha": 93.06, "beta": 89.6, "gamma": 93.36}, "sites": [["Mn", "1a", 0, 0, 0], ["Mn", "1a", -0.0108, 1.0069, 0.3364], ["Mn", "1a", 0.0137, 0.3278, 0.1634], ["Mn", "1a", 0.4792, 0.4653, 0.9963], ["Mn", "1a", 0.4673, 0.8138, 0.1606], ["Mn", "1a", 0.476, 0.5225, 0.3232], ["Mn", "1a", 0.5165, 0.4706, 0.659], ["Mn", "1a", 0.5189, 0.8032, 0.4989], ["Mn", "1a", 0.5139, 0.811, 0.826], ["Mn", "1a", 0.9212, 0.4056, 0.4946], ["Mn", "1a", 0.9872, 0.9539, 0.6586], ["Mn", "1a", 0.9886, 0.2771, 0.8217], ["O", "1a", 0.2062, 0.2666, 0.0595], ["O", "1a", 0.2697, 0.5405, 0.221], ["O", "1a", 0.6958, 0.5958, 0.4232], ["O", "1a", 0.7515, 0.7309, 0.5922], ["O", "1a", 0.7877, 0.0067, 0.7617], ["F", "1a", 0.2593, -0.0147, 0.5635], ["F", "1a", 0.2386, 0.2217, 0.7126], ["F", "1a", 0.2333, 0.0355, 0.8859], ["F", "1a", 0.2146, 0.3154, 0.3828], ["F", "1a", 0.2125, 0.0432, 0.224], ["F", "1a", 0.2862, 0.4991, 0.5481], ["F", "1a", 0.2606, 0.5235, 0.8789], ["F", "1a", 0.2599, 0.7632, 0.0445], ["F", "1a", 0.2661, 0.7294, 0.7175], ["F", "1a", 0.2621, 0.8066, 0.3997], ["F", "1a", 0.7016, 0.7851, 0.2728], ["F", "1a", 0.7286, 0.7531, 0.9429], ["F", "1a", 0.7293, 0.5139, 0.7766], ["F", "1a", 0.7309, 0.5543, 0.1041], ["F", "1a", 0.7427, 0.0874, 0.441], ["F", "1a", 0.757, 0.2394, 0.9356], ["F", "1a", 0.7926, 0.2409, 0.605], ["F", "1a", 0.7557, 0.0601, 0.1131], ["F", "1a", 0.7739, 0.2977, 0.2679]], "relaxed_in": "r²SCAN+U (U = 1.7 eV on Mn)", "starting_structure": "a calculated one from the Materials Project"}, "ground_state": {"method": "r²SCAN+U", "program": "our DFT code", "energy_above_hull_meV_per_atom": 56, "magnetic_order": "ferromagnetic", "kind_of_order_is_decided_in_this_method": false}, "notes_on_the_results": {"notes": ["Within 1.5 eV of the Fermi level the density of states, per eV and atom and averaged over about 0.1 eV, is highest (0.48) at −1.20 eV. Within 1.5 eV of the Fermi level it is lowest (0.025) at the upper end of that range.", "The remaining notes are on the crystal's structure and ground state.", "The magnetic order is undecided, since the lowest states are too close to rank with confidence.", "The electrons with a U may settle in several states, and this is the lowest that a search found in this cell.", "The ground state's Fermi level lies about 1.4 eV below a gap of about 1.5 eV, with 5 holes between them for every 36 atoms.", "The crystal comes out as a metal with its U, which suits insulators: a U favours moments, and an order of charges or orbitals that would open a gap can be missed."]}, "run_times": {"this_property": ["Our DFT code, r²SCAN+U single point with density of states (36 atoms, 144 k-points, 840-point k-mesh for the density of states, spin-polarised): 56 min on 16 vCPUs (Intel Xeon)."]}}